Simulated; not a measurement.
{"formula": "La2Ir4InSb3", "space_group": "P-4m2", "property": "Bader charges", "method": {"name": "r²SCAN, with Bader's analysis of the density", "program": "our DFT code", "known_error": "In our tests on over 100 crystals, our DFT code's and VASP's mean charges of an element differed by 0.01 e in the median, and by about 0.3 e at most, in perchlorates, where our DFT code's match a calculation with all the electrons."}, "notes": ["Sites are numbered by element in the order of the structure's list, and are given only where an element's atoms differ by 0.05 e or more.", "A Bader charge is not an oxidation state: in a salt it's usually smaller, and in an alloy it also counts how the atoms share the space.", "Our own script averages the atoms' charges, and gives any maximum of the density on a bond between two like atoms of a non-metal or metalloid to those atoms.", "Electrons between the atoms, as in an electride, count as an atom's unless the density has a maximum there.", "The values leave out spin–orbit coupling."], "values": {"mean_charges_e": {"La": 1.63, "Ir": -1.16, "In": 0.54, "Sb": 0.28}, "charges_of_unlike_sites_e": {"Ir1": -0.89, "Ir2": -0.89, "Ir3": -1.43, "Sb1": 0.2, "Sb2": 0.32}, "mean_basin_volumes_Å3": {"La": 21.7, "Ir": 23.8, "In": 17.3, "Sb": 20.3}}, "structure": {"cell": {"a": 4.426, "c": 11.062}, "sites": [["La", "2g", 0, 0.5, 0.2507], ["Ir", "1a", 0, 0, 0], ["Ir", "1b", 0.5, 0.5, 0], ["Ir", "2g", 0, 0.5, 0.6358], ["In", "1c", 0.5, 0.5, 0.5], ["Sb", "1d", 0, 0, 0.5], ["Sb", "2g", 0, 0.5, 0.867]], "relaxed_in": "r²SCAN", "starting_structure": "a calculated one from the Alexandria database"}, "ground_state": {"method": "r²SCAN", "program": "our DFT code", "energy_above_hull_meV_per_atom": 15, "magnetic_order": "none"}, "run_times": {"this_property": ["Our DFT code, r²SCAN single point with Bader charges (10 atoms, 384 k-points): 66 s on 4 vCPUs (Intel Xeon)."]}}